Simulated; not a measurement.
{"formula": "Ca2VN3", "space_group": "Cmc2_1", "property": "elastic stiffness", "method": {"name": "r²SCAN, from the stresses under strains of about 1% with the atoms relaxed, at 0 K", "program": "dft", "known_error": "In our tests of r²SCAN on semiconductors and insulators without moments, the bulk modulus was typically 6% from the measured one (167 crystals), and the shear modulus 4%, mostly too high (57)."}, "notes": ["The constants are the independent ones, in Voigt's notation, with x along a and y in the plane of a and b.", "The first three moduli are a polycrystal's, as Hill's means of Reuss's and Voigt's bounds, and they give the sound speeds and the Debye temperature. The hydrostatic bulk modulus is a single crystal's, in the limit of zero pressure. The minimum conductivity is Cahill's estimate of what vibrations alone would carry in the same solid fully disordered, at high temperature, and isn't the crystal's.", "An elastically stable crystal can still have unstable vibrations.", "The remaining notes are on the crystal's structure and ground state.", "The gap in r²SCAN is typically 20 to 30% too narrow, by our tests."], "caution": "The crystal's structure or ground state is in some doubt; see the notes after the results.", "values": {"bulk_modulus_GPa": 109, "shear_modulus_GPa": 44.6, "young_modulus_GPa": 118, "poisson_ratio": 0.32, "elastically_stable": true, "elastic_constants_GPa": {"C11": 175, "C12": 99.9, "C13": 70.6, "C22": 180, "C23": 83.6, "C33": 137, "C44": 71.2, "C55": 64.0, "C66": 25.2}, "density_g_per_cm3": 3.19, "hydrostatic_bulk_modulus_GPa": 107, "bulk_modulus_bounds_GPa": [107, 111], "shear_modulus_bounds_GPa": [41.3, 48.0], "universal_anisotropy_index": 0.85, "bulk_over_shear_modulus": 2.45, "young_moduli_along_x_y_z_GPa": [114, 106, 93.6], "linear_compressibilities_along_x_y_z_per_TPa": [2.75, 1.82, 4.76], "longitudinal_sound_speed_km_per_s": 7.28, "transverse_sound_speed_km_per_s": 3.74, "mean_sound_speed_km_per_s": 4.19, "debye_temperature_K": 505, "minimum_lattice_thermal_conductivity_W_per_m_K": 1.3}, "structure": {"cell": {"a": 10.998, "b": 6.389, "c": 5.137}, "sites": [["Ca", "8b", 0.1598, 0.1748, 0], ["V", "4a", 0, 0.342, 0.4656], ["N", "4a", 0, 0.3947, 0.1184], ["N", "8b", 0.1363, 0.1962, 0.5207]], "relaxed_in": "r²SCAN", "starting_structure": "a guess, made by putting other elements into another crystal's structure, and relaxing or resizing it with learned potentials"}, "ground_state": {"method": "r²SCAN", "program": "dft", "energy_above_hull_meV_per_atom": 50, "magnetic_order": "none"}, "notes_on_the_results": {"notes": ["The remaining notes are on the crystal's structure and ground state.", "The crystal lies 50 meV per atom above another structure of this formula, a measured one (COD 8100807) in space group C2/c."]}, "run_times": {"this_property": ["r²SCAN relaxation in a fixed cell for the elastic constants, 6 runs (12 atoms, 96 k-points): from 12 s (4 steps) to 27 s (5 steps) on 16 vCPUs (Intel Xeon), summing to 1.7 min.", "r²SCAN relaxation in a fixed cell for the elastic constants (12 atoms, 96 k-points, 1 step): 18 s on 4 vCPUs (Intel Xeon).", "Together these used 29 vCPU-minutes."]}}